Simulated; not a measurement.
{"formula": "In7GeIrO8", "space_group": "F-43m", "property": "piezoelectric response", "method": {"name": "r²SCAN, from the Berry phases and stresses of strained cells, the Born charges and the vibrations at Γ, at 0 K", "program": "dft", "known_error": "In our tests of r²SCAN on three crystals like wurtzite, d₃₃ was 2 to 20% from the measured one, and a soft crystal's coefficients, or those whose electrons' and atoms' parts largely cancel, can be much further off."}, "notes": ["The coefficients are the independent ones of one domain, in Voigt's notation, with x along a and y in the plane of a and b. e is for a held strain, and d for a free crystal.", "The values leave out spin–orbit coupling.", "The remaining notes are on the crystal's structure and ground state.", "The gap of an oxide of Zn, Cd, In or tetravalent Sn in r²SCAN is often half the real one."], "values": {"largest_longitudinal_e_C_per_m2": 0.55, "largest_longitudinal_d_pC_per_N": 7.0, "largest_shear_d_pC_per_N": 12.1, "size_of_hydrostatic_d_pC_per_N": 0.0, "largest_longitudinal_g_mV_m_per_N": 46.0, "largest_thickness_coupling_k2_percent": 1.1, "largest_shear_thickness_coupling_k2_percent": 3.8, "largest_clamped_film_e31f_C_per_m2": 0.71, "largest_harvesting_figure_GPa": 3.4, "e_C_per_m2": {"e14": -0.47}, "d_pC_per_N": {"d14": -12.1}, "elastic_constants_GPa": {"C11": 241, "C12": 80.7, "C44": 39.1}}, "structure": {"cell": {"a": 10.162}, "sites": [["In", "4a", 0, 0, 0], ["In", "24g", 0.5006, 0.25, 0.25], ["Ge", "4b", 0.5, 0.5, 0.5], ["Ir", "4c", 0.25, 0.25, 0.25], ["O", "16e", 0.6011, 0.6011, 0.6011], ["O", "16e", 0.8796, 0.8796, 0.8796]], "relaxed_in": "r²SCAN", "starting_structure": "a calculated one from the Materials Project"}, "ground_state": {"method": "r²SCAN", "program": "dft", "energy_above_hull_meV_per_atom": 0, "magnetic_order": "none"}, "notes_on_the_results": {"notes": ["The longitudinal e is largest in size along [111], at −0.55 C/m². Of that, −0.09 comes from the electrons with the atoms held, and −0.46 from the atoms' shifts, to which the vibration at 401 cm⁻¹ (97% O, by kinetic energy) gives −0.24.", "A plate's most nearly longitudinal thickness vibration has a coupling k² of up to 1.1%, with the plate's normal along [111]. Along it, the static permittivity with the cell held is 16.5, and the stiffness against stretching is 186 GPa. A shear thickness vibration's k² is up to 3.8%, with the normal along [110].", "In a film that its substrate holds in the plane, the transverse coefficient e₃₁,f, which is the charge on its faces for a stretch in the plane, is up to 0.71 C/m² in size, with the film's normal along (x, y, z) = (0.41, 0.41, 0.81). The harvesting figure e₃₁,f²/ε is up to 3.4 GPa, with the normal along (x, y, z) = (0.41, 0.41, 0.81), where the film's relative permittivity is 16.7.", "In size, the largest longitudinal d is 7.0 pC/N, along [111]. The largest voltage coefficient g of a plate with electrodes on its faces, which is d over the free crystal's permittivity, both along its normal, is 46.0 mV m/N, along [111]. The largest shear coefficient of any cut is 12.1 pC/N in size, with the field along [001], and the shear in the plane normal to the field. The crystal isn't polar, so an equal pressure on all sides gives no polarisation."]}, "run_times": {"this_property": ["r²SCAN DFPT Γ-point phonons, permittivity and Born charges with their ground state (17 atoms, 5×5×5 k-mesh, 10×10×10 k-mesh for the field's response in a reduced basis): 13 min on 16 vCPUs (AMD EPYC).", "r²SCAN single point with Berry-phase polarisation (17 atoms, 7×7×7 k-mesh): 2.2 min on 4 vCPUs (Intel Xeon).", "r²SCAN single point with Berry-phase polarisation, 2 runs (17 atoms, 7×7×7 k-mesh): 50 to 54 s each on 16 vCPUs (AMD EPYC).", "Together these used 4.1 vCPU-hours."]}}